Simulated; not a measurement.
{"series": "On fluorinated α-Al₂O₃(0001), with 15.3 F per nm², one Al atom takes one Cl after another", "what_changes": "their number", "about": "These values are gathered from the members' own records, and the series may have further members that aren't given here. A pair of members is compared in the methods that have both. The methods disagree on it if two put it in opposite orders, each by more than any stated margin, and it's otherwise too close to tell if one is within that margin. Signs are counted likewise. A percentage is null where the mean size is within the margin. Agreement between methods doesn't show that they're right.", "quantities": [{"quantity": "the energy to take up the last ligand from its acid, in eV", "methods_and_checks": ["A model of a step in thermal atomic layer etching. Materials and reagents are varied systematically, so this pair needn't be a known or workable etch. Each value is the energy of its equation's right side less the left, so a large positive one is a very unfavourable step. What isn't in square brackets is a gas. Each gas is the one written molecule, though some would condense or form dimers, as those of Al and Ga do strongly. Plane-wave PAW DFT, with no zero-point terms. Learned potentials proposed the structures, r²SCAN+rVV10 converged them, and any other method is a single point on those. RPBE has no dispersion term, so can put a state that dispersion binds, as it does a large adsorbed molecule, far too high. This sort missed our check against the temperatures at which chlorosilanes and TiCl₄ begin to etch fluoride powders, which tests only an order. Over 17 cases, the energy of an atom's whole removal from one flat face in r²SCAN+rVV10 put 28 of 38 like pairs (74%) in the measured order, where the mark was 75% and chance gives 50%. Those cases rest on seven slabs, and no other ligand or sort of surface was tested. With two or more ligands on the atom, one search alone can miss a far lower form. "], "members": [{"member": "1", "note": "[surface] + HCl → [Al with 1 Cl] + HF. Its own record lists a doubt.", "r²SCAN+rVV10": 1.15, "HSE06-D3(BJ)": 0.95, "rev-vdW-DF2": 1.1, "RPBE": 1.3, "ωB97M-V": 1.07}, {"member": "2", "note": "[Al with 1 Cl] + HCl → [Al with 2 Cl] + HF. Its own record lists a doubt.", "r²SCAN+rVV10": 1.34, "HSE06-D3(BJ)": 1.12, "rev-vdW-DF2": 1.27, "ωB97M-V": 1.25}, {"member": "3", "note": "[Al with 2 Cl] + HCl → [Al with 3 Cl] + HF. By a learned potential, the surface with 3 Cl on its Al atom and 3 F fewer is metastable by about 0.2 eV. Its own record lists a doubt.", "r²SCAN+rVV10": 1.44, "HSE06-D3(BJ)": 1.2, "rev-vdW-DF2": 1.35, "ωB97M-V": 1.33}]}, {"quantity": "the energy for the atom to leave with its ligands, in eV", "methods_and_checks": ["A model of a step in thermal atomic layer etching. Materials and reagents are varied systematically, so this pair needn't be a known or workable etch. Each value is the energy of its equation's right side less the left, so a large positive one is a very unfavourable step. What isn't in square brackets is a gas. Each gas is the one written molecule, though some would condense or form dimers, as those of Al and Ga do strongly. Plane-wave PAW DFT, with no zero-point terms. Learned potentials proposed the structures, r²SCAN+rVV10 converged them, and any other method is a single point on those. RPBE has no dispersion term, so can put a state that dispersion binds, as it does a large adsorbed molecule, far too high. This sort missed our check against the temperatures at which chlorosilanes and TiCl₄ begin to etch fluoride powders, which tests only an order. Over 17 cases, the energy of an atom's whole removal from one flat face in r²SCAN+rVV10 put 28 of 38 like pairs (74%) in the measured order, where the mark was 75% and chance gives 50%. Those cases rest on seven slabs, and no other ligand or sort of surface was tested. With two or more ligands on the atom, one search alone can miss a far lower form. "], "members": [{"member": "1", "note": "[Al with 1 Cl] → [vacancy] + AlF₂Cl. Its own record lists a doubt.", "r²SCAN+rVV10": 3.92, "HSE06-D3(BJ)": 3.81, "rev-vdW-DF2": 3.14, "RPBE": 1.35, "ωB97M-V": 3.81}, {"member": "2", "note": "[Al with 2 Cl] → [vacancy] + AlFCl₂. Its own record lists a doubt.", "r²SCAN+rVV10": 2.8, "HSE06-D3(BJ)": 2.85, "rev-vdW-DF2": 2.11, "RPBE": 0.06, "ωB97M-V": 2.78}, {"member": "3", "note": "[Al with 3 Cl] → [vacancy] + AlCl₃. By a learned potential, the surface with 3 Cl on its Al atom and 3 F fewer is metastable by about 0.2 eV. Its own record lists a doubt.", "r²SCAN+rVV10": 1.6, "HSE06-D3(BJ)": 1.8, "rev-vdW-DF2": 1.0, "RPBE": -1.31, "ωB97M-V": 1.68}], "agreement": {"margin": 0.03, "all methods but RPBE": {"on_each_member's_sign": {"agree": 3, "disagree": 0}, "on_each_pair's_order": {"agree": 3, "disagree": 0}}, "all methods": {"on_each_member's_sign": {"agree": 2, "disagree": 1}, "on_each_pair's_order": {"agree": 3, "disagree": 0}}, "HSE06-D3(BJ) against r²SCAN+rVV10": {"on_each_member's_sign": {"agree": 3, "disagree": 0}, "on_each_pair's_order": {"agree": 3, "disagree": 0}, "mean_difference": 0.0467, "mean_absolute_difference_as_percent_of_the_mean_size": 4.3, "mean_absolute_difference_in_changes_between_members_as_percent_of_their_mean_size": 13.4}, "rev-vdW-DF2 against r²SCAN+rVV10": {"on_each_member's_sign": {"agree": 3, "disagree": 0}, "on_each_pair's_order": {"agree": 3, "disagree": 0}, "mean_difference": -0.69, "mean_absolute_difference_as_percent_of_the_mean_size": 24.9, "mean_absolute_difference_in_changes_between_members_as_percent_of_their_mean_size": 7.8}, "ωB97M-V against r²SCAN+rVV10": {"on_each_member's_sign": {"agree": 3, "disagree": 0}, "on_each_pair's_order": {"agree": 3, "disagree": 0}, "mean_difference": -0.0167, "mean_absolute_difference_as_percent_of_the_mean_size": 2.5, "mean_absolute_difference_in_changes_between_members_as_percent_of_their_mean_size": 8.2}, "RPBE against r²SCAN+rVV10": {"on_each_member's_sign": {"agree": 2, "disagree": 1}, "on_each_pair's_order": {"agree": 3, "disagree": 0}, "mean_difference": -2.74, "mean_absolute_difference_as_percent_of_the_mean_size": 98.8, "mean_absolute_difference_in_changes_between_members_as_percent_of_their_mean_size": 14.7}}}, {"quantity": "the energy of the whole removal from this site, in eV", "methods_and_checks": ["A model of a step in thermal atomic layer etching. Materials and reagents are varied systematically, so this pair needn't be a known or workable etch. Each value is the energy of its equation's right side less the left, so a large positive one is a very unfavourable step. What isn't in square brackets is a gas. Each gas is the one written molecule, though some would condense or form dimers, as those of Al and Ga do strongly. Plane-wave PAW DFT, with no zero-point terms. Learned potentials proposed the structures, r²SCAN+rVV10 converged them, and any other method is a single point on those. RPBE has no dispersion term, so can put a state that dispersion binds, as it does a large adsorbed molecule, far too high. This sort missed our check against the temperatures at which chlorosilanes and TiCl₄ begin to etch fluoride powders, which tests only an order. Over 17 cases, the energy of an atom's whole removal from one flat face in r²SCAN+rVV10 put 28 of 38 like pairs (74%) in the measured order, where the mark was 75% and chance gives 50%. Those cases rest on seven slabs, and no other ligand or sort of surface was tested. With two or more ligands on the atom, one search alone can miss a far lower form. "], "members": [{"member": "1", "note": "[surface] + HCl → [vacancy] + AlF₂Cl + HF. Its own record lists a doubt.", "r²SCAN+rVV10": 5.07, "HSE06-D3(BJ)": 4.76, "rev-vdW-DF2": 4.24, "RPBE": 2.64, "ωB97M-V": 4.88}, {"member": "2", "note": "[surface] + 2 HCl → [vacancy] + AlFCl₂ + 2 HF. Its own record lists a doubt.", "r²SCAN+rVV10": 5.29, "HSE06-D3(BJ)": 4.91, "rev-vdW-DF2": 4.48, "RPBE": 2.85, "ωB97M-V": 5.1}, {"member": "3", "note": "[surface] + 3 HCl → [vacancy] + AlCl₃ + 3 HF. Its own record lists a doubt.", "r²SCAN+rVV10": 5.53, "HSE06-D3(BJ)": 5.07, "rev-vdW-DF2": 4.73, "RPBE": 3.07, "ωB97M-V": 5.33}], "agreement": {"margin": 0.03, "all methods but RPBE": {"on_each_member's_sign": {"agree": 3, "disagree": 0}, "on_each_pair's_order": {"agree": 3, "disagree": 0}}, "all methods": {"on_each_member's_sign": {"agree": 3, "disagree": 0}, "on_each_pair's_order": {"agree": 3, "disagree": 0}}, "HSE06-D3(BJ) against r²SCAN+rVV10": {"on_each_member's_sign": {"agree": 3, "disagree": 0}, "on_each_pair's_order": {"agree": 3, "disagree": 0}, "mean_difference": -0.383, "mean_absolute_difference_as_percent_of_the_mean_size": 7.2, "mean_absolute_difference_in_changes_between_members_as_percent_of_their_mean_size": 32.6}, "rev-vdW-DF2 against r²SCAN+rVV10": {"on_each_member's_sign": {"agree": 3, "disagree": 0}, "on_each_pair's_order": {"agree": 3, "disagree": 0}, "mean_difference": -0.813, "mean_absolute_difference_as_percent_of_the_mean_size": 15.4, "mean_absolute_difference_in_changes_between_members_as_percent_of_their_mean_size": 6.5}, "ωB97M-V against r²SCAN+rVV10": {"on_each_member's_sign": {"agree": 3, "disagree": 0}, "on_each_pair's_order": {"agree": 3, "disagree": 0}, "mean_difference": -0.193, "mean_absolute_difference_as_percent_of_the_mean_size": 3.7, "mean_absolute_difference_in_changes_between_members_as_percent_of_their_mean_size": 2.2}, "RPBE against r²SCAN+rVV10": {"on_each_member's_sign": {"agree": 3, "disagree": 0}, "on_each_pair's_order": {"agree": 3, "disagree": 0}, "mean_difference": -2.44, "mean_absolute_difference_as_percent_of_the_mean_size": 46.1, "mean_absolute_difference_in_changes_between_members_as_percent_of_their_mean_size": 6.5}}}, {"quantity": "the energy to take up the last ligand from another reagent, in eV", "methods_and_checks": ["A model of a step in thermal atomic layer etching. Materials and reagents are varied systematically, so this pair needn't be a known or workable etch. Each value is the energy of its equation's right side less the left, so a large positive one is a very unfavourable step. What isn't in square brackets is a gas. Each gas is the one written molecule, though some would condense or form dimers, as those of Al and Ga do strongly. Plane-wave PAW DFT, with no zero-point terms. Learned potentials proposed the structures, r²SCAN+rVV10 converged them, and any other method is a single point on those. RPBE has no dispersion term, so can put a state that dispersion binds, as it does a large adsorbed molecule, far too high. This sort missed our check against the temperatures at which chlorosilanes and TiCl₄ begin to etch fluoride powders, which tests only an order. Over 17 cases, the energy of an atom's whole removal from one flat face in r²SCAN+rVV10 put 28 of 38 like pairs (74%) in the measured order, where the mark was 75% and chance gives 50%. Those cases rest on seven slabs, and no other ligand or sort of surface was tested. With two or more ligands on the atom, one search alone can miss a far lower form. "], "members": [{"member": "1", "note": "[surface] + SiCl₄ → [Al with 1 Cl] + SiFCl₃. Its own record lists a doubt.", "r²SCAN+rVV10": 0.61, "HSE06-D3(BJ)": 0.52, "rev-vdW-DF2": 0.62, "RPBE": 0.83, "ωB97M-V": 0.55}, {"member": "2", "note": "[Al with 1 Cl] + SiCl₄ → [Al with 2 Cl] + SiFCl₃. Its own record lists a doubt.", "r²SCAN+rVV10": 0.8, "HSE06-D3(BJ)": 0.68, "rev-vdW-DF2": 0.79, "ωB97M-V": 0.73}, {"member": "3", "note": "[Al with 2 Cl] + SiCl₄ → [Al with 3 Cl] + SiFCl₃. By a learned potential, the surface with 3 Cl on its Al atom and 3 F fewer is metastable by about 0.2 eV. Its own record lists a doubt.", "r²SCAN+rVV10": 0.89, "HSE06-D3(BJ)": 0.76, "rev-vdW-DF2": 0.87, "ωB97M-V": 0.81}]}, {"quantity": "the energy of the whole removal from this site by that reagent, in eV", "methods_and_checks": ["A model of a step in thermal atomic layer etching. Materials and reagents are varied systematically, so this pair needn't be a known or workable etch. Each value is the energy of its equation's right side less the left, so a large positive one is a very unfavourable step. What isn't in square brackets is a gas. Each gas is the one written molecule, though some would condense or form dimers, as those of Al and Ga do strongly. Plane-wave PAW DFT, with no zero-point terms. Learned potentials proposed the structures, r²SCAN+rVV10 converged them, and any other method is a single point on those. RPBE has no dispersion term, so can put a state that dispersion binds, as it does a large adsorbed molecule, far too high. This sort missed our check against the temperatures at which chlorosilanes and TiCl₄ begin to etch fluoride powders, which tests only an order. Over 17 cases, the energy of an atom's whole removal from one flat face in r²SCAN+rVV10 put 28 of 38 like pairs (74%) in the measured order, where the mark was 75% and chance gives 50%. Those cases rest on seven slabs, and no other ligand or sort of surface was tested. With two or more ligands on the atom, one search alone can miss a far lower form. "], "members": [{"member": "1", "note": "[surface] + SiCl₄ → [vacancy] + AlF₂Cl + SiFCl₃. Its own record lists a doubt.", "r²SCAN+rVV10": 4.53, "HSE06-D3(BJ)": 4.32, "rev-vdW-DF2": 3.76, "RPBE": 2.18, "ωB97M-V": 4.36}, {"member": "2", "note": "[surface] + 2 SiCl₄ → [vacancy] + AlFCl₂ + 2 SiFCl₃. Its own record lists a doubt.", "r²SCAN+rVV10": 4.21, "HSE06-D3(BJ)": 4.05, "rev-vdW-DF2": 3.53, "RPBE": 1.93, "ωB97M-V": 4.06}, {"member": "3", "note": "[surface] + 3 SiCl₄ → [vacancy] + AlCl₃ + 3 SiFCl₃. Its own record lists a doubt.", "r²SCAN+rVV10": 3.9, "HSE06-D3(BJ)": 3.77, "rev-vdW-DF2": 3.29, "RPBE": 1.68, "ωB97M-V": 3.76}], "agreement": {"margin": 0.03, "all methods but RPBE": {"on_each_member's_sign": {"agree": 3, "disagree": 0}, "on_each_pair's_order": {"agree": 3, "disagree": 0}}, "all methods": {"on_each_member's_sign": {"agree": 3, "disagree": 0}, "on_each_pair's_order": {"agree": 3, "disagree": 0}}, "HSE06-D3(BJ) against r²SCAN+rVV10": {"on_each_member's_sign": {"agree": 3, "disagree": 0}, "on_each_pair's_order": {"agree": 3, "disagree": 0}, "mean_difference": -0.167, "mean_absolute_difference_as_percent_of_the_mean_size": 4.0, "mean_absolute_difference_in_changes_between_members_as_percent_of_their_mean_size": 12.7}, "rev-vdW-DF2 against r²SCAN+rVV10": {"on_each_member's_sign": {"agree": 3, "disagree": 0}, "on_each_pair's_order": {"agree": 3, "disagree": 0}, "mean_difference": -0.687, "mean_absolute_difference_as_percent_of_the_mean_size": 16.3, "mean_absolute_difference_in_changes_between_members_as_percent_of_their_mean_size": 25.4}, "ωB97M-V against r²SCAN+rVV10": {"on_each_member's_sign": {"agree": 3, "disagree": 0}, "on_each_pair's_order": {"agree": 3, "disagree": 0}, "mean_difference": -0.153, "mean_absolute_difference_as_percent_of_the_mean_size": 3.6, "mean_absolute_difference_in_changes_between_members_as_percent_of_their_mean_size": 4.8}, "RPBE against r²SCAN+rVV10": {"on_each_member's_sign": {"agree": 3, "disagree": 0}, "on_each_pair's_order": {"agree": 3, "disagree": 0}, "mean_difference": -2.28, "mean_absolute_difference_as_percent_of_the_mean_size": 54.2, "mean_absolute_difference_in_changes_between_members_as_percent_of_their_mean_size": 20.6}}}]}